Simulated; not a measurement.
{"material": "amorphous Nb₀.₉Al₀.₁O₂.₄ on 4H-SiC", "family": "amorphous insulators on GaN and silicon carbide", "design": {"channel": "4H-SiC", "host": "Nb", "guest": "Al", "share": 0.1, "nitrogen": 0}, "what": "one periodic stack of amorphous Nb₀.₉Al₀.₁O₂.₄ and 4H-SiC(0001), with two interfaces", "formula": "Al3Nb25C120H24O79Si120", "method": "Quenched from the melt with the learned potential PET-MAD, and partly relaxed in r²SCAN with the channel's inner planes held. The barriers use this stack's line-up, HSE06 edges for the channel, and dielectric-dependent PBE0 edges for the vibrating glass. The channel is two mirrored halves, whose backs are capped with hydrogen and face each other across a gap.", "check_against_measurements": {"summary": "Barriers for holes were compared with 18 photoemission values from three groups, mostly of simple oxides on GaN. A change of insulator within one group's values was 0.63 eV off, against 1.03 eV for predicting no change, but among the metal oxides alone it was hardly better than predicting no change. Barriers for electrons failed the same check (1.6 eV off, no better than no change), and oxynitrides, the interface's own dipole and the other properties are unchecked.", "properties": {"barrier for holes": {"bar": "missed, with an error in a change of 0.63 eV, where 0.5 was allowed and predicting no change gives 1.03", "least_change_taken_as_resolved": "0.65 eV"}}, "failed": {"barrier for electrons": "an error in a change of 1.63 eV, against a bar of 0.50 and 1.60 for predicting no change"}}, "known_limit": "Against 12 measured cases on GaN and SiC, ten of this method's conduction edges were within about 0.8 eV, as often high as low. MgO's was about 3 eV too low, and that of an oxide of Al and Ti 1.5 eV too high. So a change in the barrier for electrons between insulators was no better than predicting none.", "caveats": ["By our own rule, a cell is partly crystallised if its cations' strongest Bragg peak is over half a perfect crystal's. Glassy ones have 0.15 to 0.4 of it, and some lie between.", "The hybrid's gaps of these glasses can miss those of real films by about 2 eV either way. Silica's is 9.9 eV against a measured 8.9 (Afanas'ev and Stesmans, 2000), and MgO's barriers on GaN are 2.3 eV for holes and 0.1 for electrons, against a measured 1.2 and 2.8 (Supardan and colleagues, 2019)."], "quench_ps": 13.8, "partly_crystallised": false, "strongest_bragg_peak_of_the_cations": 0.407, "barriers_ev": {"electrons": -0.418, "holes": 2.631}, "r2scan_gap_at_one_k_point_ev": 1.757, "largest_force_left_ev_angstrom": 0.646, "structure_from_learned_potential": {"lattice_angstrom": [[9.228, 5.328, 0.0], [-9.228, 5.328, 0.0], [0.0, 0.0, 48.343]], "sites_fractional": [["Si", 0.9984, 0.5048, 0.5677], ["Si", 0.1689, 0.8385, 0.5675], ["Si", 0.9984, 0.004, 0.5678], ["Si", 0.1705, 0.3415, 0.5679], ["Si", 0.3359, 0.6727, 0.5647], ["Si", 0.3301, 0.1668, 0.5671], ["Si", 0.4997, 0.5056, 0.5673], ["Si", 0.6688, 0.8352, 0.5665], ["Si", 0.4976, 0.0017, 0.5683], ["Si", 0.6658, 0.3356, 0.5653], ["Si", 0.8313, 0.6686, 0.5662], ["Si", 0.8346, 0.1684, 0.5678], ["C", 0.166, 0.6695, 0.5543], ["C", 0.3332, 0.0028, 0.5532], ["C", 0.1657, 0.1718, 0.5546], ["C", 0.3345, 0.5041, 0.5532], ["C", 0.5028, 0.8379, 0.5538], ["C", 0.4979, 0.3362, 0.5546], ["C", 0.6658, 0.6679, 0.5532], ["C", 0.833, 0.0025, 0.5535], ["C", 0.6671, 0.1683, 0.5545], ["C", 0.8335, 0.5029, 0.5531], ["C", 1.0, 0.8363, 0.5547], ["C", 0.0015, 0.3383, 0.5552], ["Si", 0.1661, 0.6671, 0.515], ["Si", 0.3333, 0.0004, 0.5149], ["Si", 0.1662, 0.1675, 0.5153], ["Si", 0.3335, 0.5003, 0.5146], ["Si", 0.5008, 0.8346, 0.5148], ["Si", 0.4993, 0.3337, 0.5151], ["Si", 0.6663, 0.6667, 0.5146], ["Si", 0.8333, 0.0004, 0.5149], ["Si", 0.6665, 0.1663, 0.5153], ["Si", 0.8336, 0.5005, 0.5146], ["Si", 0.0002, 0.8343, 0.5153], ["Si", 0.0003, 0.3341, 0.5155], ["C", 0.1667, 0.5, 0.5019], ["C", 0.3333, 0.8333, 0.5019], ["C", 0.1667, 1.0, 0.5019], ["C", 0.3333, 0.3333, 0.5019], ["C", 0.5, 0.6667, 0.5019], ["C", 0.5, 0.1667, 0.5019], ["C", 0.6667, 0.5, 0.5019], ["C", 0.8333, 0.8333, 0.5019], ["C", 0.6667, 1.0, 0.5019], ["C", 0.8333, 0.3333, 0.5019], ["C", 0.0, 0.6667, 0.5019], ["C", 0.0, 0.1667, 0.5019], ["Si", 0.1667, 0.5, 0.4627], ["Si", 0.3333, 0.8333, 0.4627], ["Si", 0.1667, 1.0, 0.4627], ["Si", 0.3333, 0.3333, 0.4627], ["Si", 0.5, 0.6667, 0.4627], ["Si", 0.5, 0.1667, 0.4627], ["Si", 0.6667, 0.5, 0.4627], ["Si", 0.8333, 0.8333, 0.4627], ["Si", 0.6667, 1.0, 0.4627], ["Si", 0.8333, 0.3333, 0.4627], ["Si", 0.0, 0.6667, 0.4627], ["Si", 0.0, 0.1667, 0.4627], ["C", 0.1667, 0.6667, 0.4497], ["C", 0.3333, 0.0, 0.4497], ["C", 0.1667, 0.1667, 0.4497], ["C", 0.3333, 0.5, 0.4497], ["C", 0.5, 0.8333, 0.4497], ["C", 0.5, 0.3333, 0.4497], ["C", 0.6667, 0.6667, 0.4497], ["C", 0.8333, 0.0, 0.4497], ["C", 0.6667, 0.1667, 0.4497], ["C", 0.8333, 0.5, 0.4497], ["C", 0.0, 0.8333, 0.4497], ["C", 0.0, 0.3333, 0.4497], ["Si", 0.1667, 0.6667, 0.4106], ["Si", 0.3333, 0.0, 0.4106], ["Si", 0.1667, 0.1667, 0.4106], ["Si", 0.3333, 0.5, 0.4106], ["Si", 0.5, 0.8333, 0.4106], ["Si", 0.5, 0.3333, 0.4106], ["Si", 0.6667, 0.6667, 0.4106], ["Si", 0.8333, 0.0, 0.4106], ["Si", 0.6667, 0.1667, 0.4106], ["Si", 0.8333, 0.5, 0.4106], ["Si", 0.0, 0.8333, 0.4106], ["Si", 0.0, 0.3333, 0.4106], ["C", 1.0, 0.5, 0.3977], ["C", 0.1667, 0.8333, 0.3977], ["C", 0.0, 0.0, 0.3977], ["C", 0.1667, 0.3333, 0.3977], ["C", 0.3333, 0.6667, 0.3977], ["C", 0.3333, 0.1667, 0.3977], ["C", 0.5, 0.5, 0.3977], ["C", 0.6667, 0.8333, 0.3977], ["C", 0.5, 1.0, 0.3977], ["C", 0.6667, 0.3333, 0.3977], ["C", 0.8333, 0.6667, 0.3977], ["C", 0.8333, 0.1667, 0.3977], ["Si", 1.0, 0.5, 0.3585], ["Si", 0.1667, 0.8333, 0.3585], ["Si", 0.0, 0.0, 0.3585], ["Si", 0.1667, 0.3333, 0.3585], ["Si", 0.3333, 0.6667, 0.3585], ["Si", 0.3333, 0.1667, 0.3585], ["Si", 0.5, 0.5, 0.3585], ["Si", 0.6667, 0.8333, 0.3585], ["Si", 0.5, 1.0, 0.3585], ["Si", 0.6667, 0.3333, 0.3585], ["Si", 0.8333, 0.6667, 0.3585], ["Si", 0.8333, 0.1667, 0.3585], ["C", 0.1667, 0.6667, 0.3455], ["C", 0.3333, 0.0, 0.3455], ["C", 0.1667, 0.1667, 0.3455], ["C", 0.3333, 0.5, 0.3455], ["C", 0.5, 0.8333, 0.3455], ["C", 0.5, 0.3333, 0.3455], ["C", 0.6667, 0.6667, 0.3455], ["C", 0.8333, 0.0, 0.3455], ["C", 0.6667, 0.1667, 0.3455], ["C", 0.8333, 0.5, 0.3455], ["C", 0.0, 0.8333, 0.3455], ["C", 0.0, 0.3333, 0.3455], ["H", 0.1667, 0.6667, 0.3234], ["H", 0.3333, 0.0, 0.3234], ["H", 0.1667, 0.1667, 0.3234], ["H", 0.3333, 0.5, 0.3234], ["H", 0.5, 0.8333, 0.3234], ["H", 0.5, 0.3333, 0.3234], ["H", 0.6667, 0.6667, 0.3234], ["H", 0.8333, 0.0, 0.3234], ["H", 0.6667, 0.1667, 0.3234], ["H", 0.8333, 0.5, 0.3234], ["H", 0.0, 0.8333, 0.3234], ["H", 0.0, 0.3333, 0.3234], ["Si", 0.9955, 0.4996, 0.9999], ["Si", 0.1661, 0.834, 0.0014], ["Si", 0.0008, 0.0039, 0.9991], ["Si", 0.1619, 0.3304, 0.9984], ["Si", 0.3333, 0.6677, 0.0007], ["Si", 0.3377, 0.1692, 0.9987], ["Si", 0.4972, 0.5071, 0.9978], ["Si", 0.6653, 0.8351, 0.0004], ["Si", 0.4979, 0.9995, 0.0001], ["Si", 0.6635, 0.3345, 0.9994], ["Si", 0.8316, 0.6713, 0.0002], ["Si", 0.8316, 0.1679, 0.0018], ["C", 0.1644, 0.6653, 0.013], ["C", 0.3332, 0.0016, 0.0134], ["C", 0.1682, 0.167, 0.0119], ["C", 0.3285, 0.4985, 0.0123], ["C", 0.4996, 0.8346, 0.0136], ["C", 0.4996, 0.3389, 0.0119], ["C", 0.665, 0.6688, 0.0132], ["C", 0.8335, 0.0012, 0.013], ["C", 0.6639, 0.1673, 0.0132], ["C", 0.8305, 0.5024, 0.0125], ["C", 0.9997, 0.8368, 0.0128], ["C", 0.9986, 0.3347, 0.0134], ["Si", 0.1662, 0.6659, 0.0521], ["Si", 0.3335, 0.0007, 0.0521], ["Si", 0.1672, 0.1667, 0.0514], ["Si", 0.3324, 0.4992, 0.0515], ["Si", 0.5001, 0.8336, 0.0523], ["Si", 0.4999, 0.3348, 0.0513], ["Si", 0.666, 0.6665, 0.0519], ["Si", 0.8335, 1.0, 0.0521], ["Si", 0.6659, 0.1667, 0.0521], ["Si", 0.8325, 0.5003, 0.0518], ["Si", 1.0, 0.8344, 0.052], ["Si", 0.0004, 0.334, 0.0521], ["C", 0.1667, 0.5, 0.065], ["C", 0.3333, 0.8333, 0.065], ["C", 0.1667, 1.0, 0.065], ["C", 0.3333, 0.3333, 0.065], ["C", 0.5, 0.6667, 0.065], ["C", 0.5, 0.1667, 0.065], ["C", 0.6667, 0.5, 0.065], ["C", 0.8333, 0.8333, 0.065], ["C", 0.6667, 1.0, 0.065], ["C", 0.8333, 0.3333, 0.065], ["C", 0.0, 0.6667, 0.065], ["C", 0.0, 0.1667, 0.065], ["Si", 0.1667, 0.5, 0.1042], ["Si", 0.3333, 0.8333, 0.1042], ["Si", 0.1667, 1.0, 0.1042], ["Si", 0.3333, 0.3333, 0.1042], ["Si", 0.5, 0.6667, 0.1042], ["Si", 0.5, 0.1667, 0.1042], ["Si", 0.6667, 0.5, 0.1042], ["Si", 0.8333, 0.8333, 0.1042], ["Si", 0.6667, 1.0, 0.1042], ["Si", 0.8333, 0.3333, 0.1042], ["Si", 0.0, 0.6667, 0.1042], ["Si", 0.0, 0.1667, 0.1042], ["C", 0.1667, 0.6667, 0.1172], ["C", 0.3333, 0.0, 0.1172], ["C", 0.1667, 0.1667, 0.1172], ["C", 0.3333, 0.5, 0.1172], ["C", 0.5, 0.8333, 0.1172], ["C", 0.5, 0.3333, 0.1172], ["C", 0.6667, 0.6667, 0.1172], ["C", 0.8333, 0.0, 0.1172], ["C", 0.6667, 0.1667, 0.1172], ["C", 0.8333, 0.5, 0.1172], ["C", 0.0, 0.8333, 0.1172], ["C", 0.0, 0.3333, 0.1172], ["Si", 0.1667, 0.6667, 0.1563], ["Si", 0.3333, 0.0, 0.1563], ["Si", 0.1667, 0.1667, 0.1563], ["Si", 0.3333, 0.5, 0.1563], ["Si", 0.5, 0.8333, 0.1563], ["Si", 0.5, 0.3333, 0.1563], ["Si", 0.6667, 0.6667, 0.1563], ["Si", 0.8333, 0.0, 0.1563], ["Si", 0.6667, 0.1667, 0.1563], ["Si", 0.8333, 0.5, 0.1563], ["Si", 0.0, 0.8333, 0.1563], ["Si", 0.0, 0.3333, 0.1563], ["C", 1.0, 0.5, 0.1692], ["C", 0.1667, 0.8333, 0.1692], ["C", 0.0, 0.0, 0.1692], ["C", 0.1667, 0.3333, 0.1692], ["C", 0.3333, 0.6667, 0.1692], ["C", 0.3333, 0.1667, 0.1692], ["C", 0.5, 0.5, 0.1692], ["C", 0.6667, 0.8333, 0.1692], ["C", 0.5, 1.0, 0.1692], ["C", 0.6667, 0.3333, 0.1692], ["C", 0.8333, 0.6667, 0.1692], ["C", 0.8333, 0.1667, 0.1692], ["Si", 1.0, 0.5, 0.2083], ["Si", 0.1667, 0.8333, 0.2083], ["Si", 0.0, 0.0, 0.2083], ["Si", 0.1667, 0.3333, 0.2083], ["Si", 0.3333, 0.6667, 0.2083], ["Si", 0.3333, 0.1667, 0.2083], ["Si", 0.5, 0.5, 0.2083], ["Si", 0.6667, 0.8333, 0.2083], ["Si", 0.5, 1.0, 0.2083], ["Si", 0.6667, 0.3333, 0.2083], ["Si", 0.8333, 0.6667, 0.2083], ["Si", 0.8333, 0.1667, 0.2083], ["C", 0.1667, 0.6667, 0.2214], ["C", 0.3333, 0.0, 0.2214], ["C", 0.1667, 0.1667, 0.2214], ["C", 0.3333, 0.5, 0.2214], ["C", 0.5, 0.8333, 0.2214], ["C", 0.5, 0.3333, 0.2214], ["C", 0.6667, 0.6667, 0.2214], ["C", 0.8333, 0.0, 0.2214], ["C", 0.6667, 0.1667, 0.2214], ["C", 0.8333, 0.5, 0.2214], ["C", 0.0, 0.8333, 0.2214], ["C", 0.0, 0.3333, 0.2214], ["H", 0.1667, 0.6667, 0.2435], ["H", 0.3333, 0.0, 0.2435], ["H", 0.1667, 0.1667, 0.2435], ["H", 0.3333, 0.5, 0.2435], ["H", 0.5, 0.8333, 0.2435], ["H", 0.5, 0.3333, 0.2435], ["H", 0.6667, 0.6667, 0.2435], ["H", 0.8333, 0.0, 0.2435], ["H", 0.6667, 0.1667, 0.2435], ["H", 0.8333, 0.5, 0.2435], ["H", 0.0, 0.8333, 0.2435], ["H", 0.0, 0.3333, 0.2435], ["O", 0.0922, 0.6046, 0.8096], ["O", 0.1741, 0.8264, 0.9678], ["O", 0.2507, 0.1757, 0.8096], ["O", 0.472, 0.0693, 0.831], ["Nb", 0.3186, 0.0097, 0.6246], ["Al", 0.5099, 0.6868, 0.9458], ["O", 0.838, 0.6977, 0.9665], ["Nb", 0.2366, 0.8498, 0.7435], ["Nb", 0.2148, 0.305, 0.881], ["O", 0.0251, 0.1852, 0.8634], ["O", 0.4994, 0.1684, 0.8886], ["Nb", 0.6931, 0.7009, 0.629], ["O", 0.297, 0.7707, 0.8607], ["O", 0.4397, 0.9308, 0.6589], ["O", 0.4973, 0.3512, 0.9199], ["O", 0.9906, 0.0122, 0.601], ["O", 0.0545, 0.3386, 0.7955], ["O", 0.4267, 0.7577, 0.9191], ["O", 0.3437, 0.4558, 0.7799], ["O", 0.6741, 0.3499, 0.5994], ["Nb", 0.3853, 0.7613, 0.6795], ["O", 0.3625, 0.1729, 0.9653], ["O", 0.8103, 0.8809, 0.8693], ["O", 0.0385, 0.195, 0.6488], ["O", 0.7944, 0.3383, 0.6513], ["O", 0.8347, 0.1729, 0.9675], ["O", 0.7825, 0.9574, 0.7401], ["O", 0.9346, 0.8035, 0.9111], ["O", 0.0725, 0.5406, 0.8709], ["O", 0.3855, 0.3484, 0.721], ["O", 0.374, 0.072, 0.7371], ["Al", 0.04, 0.174, 0.9402], ["O", 0.9813, 0.5136, 0.6019], ["O", 0.2942, 0.811, 0.7079], ["Al", 0.587, 0.1451, 0.8599], ["O", 0.8141, 0.6531, 0.6001], ["O", 0.9739, 0.4844, 0.9661], ["O", 0.8194, 0.8628, 0.6475], ["O", 0.8727, 0.0219, 0.9209], ["O", 0.7313, 0.0615, 0.6517], ["Nb", 0.8953, 0.0663, 0.6303], ["O", 0.6585, 0.7134, 0.9214], ["O", 0.7418, 0.5657, 0.647], ["O", 0.2595, 0.6128, 0.6526], ["O", 0.9755, 0.2916, 0.9196], ["O", 0.9202, 0.6773, 0.8529], ["O", 0.684, 0.2168, 0.9229], ["O", 0.7917, 0.6669, 0.7762], ["O", 0.3529, 0.6878, 0.9668], ["O", 0.51, 0.6417, 0.6469], ["O", 0.1798, 0.8483, 0.601], ["O", 0.2406, 0.6933, 0.7606], ["Nb", 0.0963, 0.6782, 0.8441], ["O", 0.1397, 0.3084, 0.9654], ["O", 0.317, 0.1547, 0.6006], ["Nb", 0.7994, 0.6864, 0.88], ["O", 0.1638, 0.1953, 0.9128], ["O", 0.2871, 0.4901, 0.8967], ["Nb", 0.3313, 0.5414, 0.624], ["O", 0.3407, 0.5779, 0.7031], ["Nb", 0.6212, 0.1449, 0.6605], ["Nb", 0.853, 0.0569, 0.8821], ["O", 0.4958, 0.5244, 0.6014], ["Nb", 0.2263, 0.3433, 0.8078], ["O", 0.1973, 0.3778, 0.6018], ["Nb", 0.4947, 0.194, 0.9347], ["Nb", 0.8339, 0.8267, 0.9395], ["O", 0.2755, 0.9371, 0.7816], ["O", 0.0427, 0.772, 0.7402], ["Nb", 0.3155, 0.8361, 0.9427], ["O", 0.7049, 0.0829, 0.8691], ["O", 0.9216, 0.4863, 0.7586], ["Nb", 0.8267, 0.6038, 0.7468], ["O", 0.3652, 0.2922, 0.867], ["O", 0.5916, 0.2139, 0.6962], ["O", 0.664, 0.3208, 0.9656], ["O", 0.162, 0.6943, 0.9184], ["O", 0.9896, 0.0083, 0.9645], ["O", 0.4948, 0.5362, 0.9651], ["O", 0.3454, 0.9966, 0.9239], ["Nb", 0.2986, 0.0272, 0.815], ["O", 0.6116, 0.572, 0.866], ["Nb", 0.498, 0.2558, 0.7242], ["Nb", 0.3454, 0.4947, 0.7353], ["O", 0.4823, 0.9943, 0.6011], ["Nb", 0.2593, 0.651, 0.8917], ["Nb", 0.854, 0.3179, 0.9427], ["O", 0.5063, 0.184, 0.6396], ["Nb", 0.575, 0.3796, 0.8803], ["O", 0.6659, 0.333, 0.8527], ["O", 0.6797, 0.8253, 0.6001], ["O", 0.2556, 0.4299, 0.8406], ["O", 0.6627, 0.8324, 0.9663], ["O", 0.7613, 0.5152, 0.8985], ["O", 0.5182, 0.6687, 0.7463], ["Nb", 0.6742, 0.7985, 0.7232], ["O", 0.7678, 0.6843, 0.7175], ["O", 0.3422, 0.6751, 0.5991], ["O", 0.5766, 0.836, 0.6937], ["O", 0.6498, 0.3964, 0.7445], ["Nb", 0.8131, 0.4696, 0.6244], ["O", 0.1602, 0.889, 0.8368], ["O", 0.2108, 0.9826, 0.653], ["Nb", 0.0845, 0.5031, 0.7731], ["O", 0.8463, 0.1675, 0.6011], ["O", 0.1474, 0.4269, 0.7436], ["O", 0.4848, 0.9908, 0.9662]]}, "structure_after_r2scan": {"lattice_angstrom": [[9.228, 5.328, 0.0], [-9.228, 5.328, 0.0], [0.0, 0.0, 48.343]], "sites_fractional": [["Si", 0.9969, 0.5018, 0.5675], ["Si", 0.1662, 0.835, 0.5664], ["Si", 0.9992, 0.0011, 0.5669], ["Si", 0.1696, 0.3387, 0.5672], ["Si", 0.3343, 0.6693, 0.5651], ["Si", 0.3304, 0.1665, 0.567], ["Si", 0.4998, 0.5037, 0.5671], ["Si", 0.6693, 0.8333, 0.5664], ["Si", 0.4963, 0.9969, 0.5677], ["Si", 0.665, 0.3331, 0.5657], ["Si", 0.8309, 0.6661, 0.5659], ["Si", 0.8358, 0.1661, 0.5679], ["C", 0.1652, 0.6668, 0.5543], ["C", 0.3329, 0.0015, 0.5533], ["C", 0.166, 0.1698, 0.5543], ["C", 0.3343, 0.5024, 0.5532], ["C", 0.502, 0.8344, 0.5539], ["C", 0.4982, 0.3348, 0.5547], ["C", 0.6658, 0.6663, 0.5532], ["C", 0.8332, 0.0007, 0.5535], ["C", 0.6665, 0.1655, 0.5552], ["C", 0.832, 0.5, 0.5533], ["C", 0.9987, 0.8335, 0.5541], ["C", 0.0008, 0.3362, 0.555], ["Si", 0.166, 0.6663, 0.5149], ["Si", 0.3333, 0.0004, 0.5148], ["Si", 0.1664, 0.1673, 0.5151], ["Si", 0.3336, 0.5001, 0.5145], ["Si", 0.5007, 0.8337, 0.5148], ["Si", 0.4994, 0.3336, 0.515], ["Si", 0.6663, 0.6664, 0.5146], ["Si", 0.8332, 0.0001, 0.5148], ["Si", 0.6666, 0.1659, 0.5154], ["Si", 0.8333, 0.4999, 0.5146], ["Si", 0.9997, 0.8335, 0.5149], ["Si", 0.0002, 0.3338, 0.5153], ["C", 0.1667, 0.5, 0.5019], ["C", 0.3333, 0.8333, 0.5019], ["C", 0.1667, 1.0, 0.5019], ["C", 0.3333, 0.3333, 0.5019], ["C", 0.5, 0.6667, 0.5019], ["C", 0.5, 0.1667, 0.5019], ["C", 0.6667, 0.5, 0.5019], ["C", 0.8333, 0.8333, 0.5019], ["C", 0.6667, 1.0, 0.5019], ["C", 0.8333, 0.3333, 0.5019], ["C", 0.0, 0.6667, 0.5019], ["C", 0.0, 0.1667, 0.5019], ["Si", 0.1667, 0.5, 0.4627], ["Si", 0.3333, 0.8333, 0.4627], ["Si", 0.1667, 1.0, 0.4627], ["Si", 0.3333, 0.3333, 0.4627], ["Si", 0.5, 0.6667, 0.4627], ["Si", 0.5, 0.1667, 0.4627], ["Si", 0.6667, 0.5, 0.4627], ["Si", 0.8333, 0.8333, 0.4627], ["Si", 0.6667, 1.0, 0.4627], ["Si", 0.8333, 0.3333, 0.4627], ["Si", 0.0, 0.6667, 0.4627], ["Si", 0.0, 0.1667, 0.4627], ["C", 0.1667, 0.6667, 0.4497], ["C", 0.3333, 0.0, 0.4497], ["C", 0.1667, 0.1667, 0.4497], ["C", 0.3333, 0.5, 0.4497], ["C", 0.5, 0.8333, 0.4497], ["C", 0.5, 0.3333, 0.4497], ["C", 0.6667, 0.6667, 0.4497], ["C", 0.8333, 0.0, 0.4497], ["C", 0.6667, 0.1667, 0.4497], ["C", 0.8333, 0.5, 0.4497], ["C", 0.0, 0.8333, 0.4497], ["C", 0.0, 0.3333, 0.4497], ["Si", 0.1667, 0.6667, 0.4106], ["Si", 0.3333, 0.0, 0.4106], ["Si", 0.1667, 0.1667, 0.4106], ["Si", 0.3333, 0.5, 0.4106], ["Si", 0.5, 0.8333, 0.4106], ["Si", 0.5, 0.3333, 0.4106], ["Si", 0.6667, 0.6667, 0.4106], ["Si", 0.8333, 0.0, 0.4106], ["Si", 0.6667, 0.1667, 0.4106], ["Si", 0.8333, 0.5, 0.4106], ["Si", 0.0, 0.8333, 0.4106], ["Si", 0.0, 0.3333, 0.4106], ["C", 1.0, 0.5, 0.3977], ["C", 0.1667, 0.8333, 0.3977], ["C", 0.0, 0.0, 0.3977], ["C", 0.1667, 0.3333, 0.3977], ["C", 0.3333, 0.6667, 0.3977], ["C", 0.3333, 0.1667, 0.3977], ["C", 0.5, 0.5, 0.3977], ["C", 0.6667, 0.8333, 0.3977], ["C", 0.5, 1.0, 0.3977], ["C", 0.6667, 0.3333, 0.3977], ["C", 0.8333, 0.6667, 0.3977], ["C", 0.8333, 0.1667, 0.3977], ["Si", 1.0, 0.5, 0.3585], ["Si", 0.1667, 0.8333, 0.3585], ["Si", 0.0, 0.0, 0.3585], ["Si", 0.1667, 0.3333, 0.3585], ["Si", 0.3333, 0.6667, 0.3585], ["Si", 0.3333, 0.1667, 0.3585], ["Si", 0.5, 0.5, 0.3585], ["Si", 0.6667, 0.8333, 0.3585], ["Si", 0.5, 1.0, 0.3585], ["Si", 0.6667, 0.3333, 0.3585], ["Si", 0.8333, 0.6667, 0.3585], ["Si", 0.8333, 0.1667, 0.3585], ["C", 0.1667, 0.6667, 0.3455], ["C", 0.3333, 0.0, 0.3455], ["C", 0.1667, 0.1667, 0.3455], ["C", 0.3333, 0.5, 0.3455], ["C", 0.5, 0.8333, 0.3455], ["C", 0.5, 0.3333, 0.3455], ["C", 0.6667, 0.6667, 0.3455], ["C", 0.8333, 0.0, 0.3455], ["C", 0.6667, 0.1667, 0.3455], ["C", 0.8333, 0.5, 0.3455], ["C", 0.0, 0.8333, 0.3455], ["C", 0.0, 0.3333, 0.3455], ["H", 0.1667, 0.6667, 0.3234], ["H", 0.3333, 0.0, 0.3234], ["H", 0.1667, 0.1667, 0.3234], ["H", 0.3333, 0.5, 0.3234], ["H", 0.5, 0.8333, 0.3234], ["H", 0.5, 0.3333, 0.3234], ["H", 0.6667, 0.6667, 0.3234], ["H", 0.8333, 0.0, 0.3234], ["H", 0.6667, 0.1667, 0.3234], ["H", 0.8333, 0.5, 0.3234], ["H", 0.0, 0.8333, 0.3234], ["H", 0.0, 0.3333, 0.3234], ["Si", 0.995, 0.4969, 0.9991], ["Si", 0.1669, 0.8325, 0.001], ["Si", 0.9997, 0.0023, 0.9988], ["Si", 0.1624, 0.3288, 0.9984], ["Si", 0.3341, 0.6667, 0.0008], ["Si", 0.3346, 0.1673, 0.0009], ["Si", 0.4977, 0.5043, 0.9987], ["Si", 0.6673, 0.8345, 0.0006], ["Si", 0.4987, 0.9983, 0.0006], ["Si", 0.6645, 0.3328, 0.0005], ["Si", 0.832, 0.6689, 0.0007], ["Si", 0.8314, 0.1684, 0.0006], ["C", 0.1641, 0.6637, 0.0124], ["C", 0.3327, 0.9994, 0.0135], ["C", 0.1663, 0.1653, 0.0124], ["C", 0.3288, 0.4974, 0.0123], ["C", 0.5005, 0.8336, 0.0135], ["C", 0.4999, 0.337, 0.0125], ["C", 0.6658, 0.6674, 0.0134], ["C", 0.8339, 0.0021, 0.0125], ["C", 0.6645, 0.166, 0.0133], ["C", 0.8315, 0.5008, 0.0125], ["C", 0.0009, 0.8359, 0.0124], ["C", 0.9988, 0.3335, 0.0128], ["Si", 0.1658, 0.6653, 0.0519], ["Si", 0.3332, 0.9998, 0.0523], ["Si", 0.1663, 0.1661, 0.0517], ["Si", 0.332, 0.499, 0.0516], ["Si", 0.5003, 0.8335, 0.0523], ["Si", 0.5002, 0.3347, 0.0518], ["Si", 0.6661, 0.6664, 0.0521], ["Si", 0.8336, 0.0004, 0.0519], ["Si", 0.6662, 0.1662, 0.0522], ["Si", 0.8328, 0.5, 0.0519], ["Si", 0.0004, 0.8344, 0.0519], ["Si", 0.0001, 0.3337, 0.0518], ["C", 0.1667, 0.5, 0.065], ["C", 0.3333, 0.8333, 0.065], ["C", 0.1667, 1.0, 0.065], ["C", 0.3333, 0.3333, 0.065], ["C", 0.5, 0.6667, 0.065], ["C", 0.5, 0.1667, 0.065], ["C", 0.6667, 0.5, 0.065], ["C", 0.8333, 0.8333, 0.065], ["C", 0.6667, 1.0, 0.065], ["C", 0.8333, 0.3333, 0.065], ["C", 0.0, 0.6667, 0.065], ["C", 0.0, 0.1667, 0.065], ["Si", 0.1667, 0.5, 0.1042], ["Si", 0.3333, 0.8333, 0.1042], ["Si", 0.1667, 1.0, 0.1042], ["Si", 0.3333, 0.3333, 0.1042], ["Si", 0.5, 0.6667, 0.1042], ["Si", 0.5, 0.1667, 0.1042], ["Si", 0.6667, 0.5, 0.1042], ["Si", 0.8333, 0.8333, 0.1042], ["Si", 0.6667, 1.0, 0.1042], ["Si", 0.8333, 0.3333, 0.1042], ["Si", 0.0, 0.6667, 0.1042], ["Si", 0.0, 0.1667, 0.1042], ["C", 0.1667, 0.6667, 0.1172], ["C", 0.3333, 0.0, 0.1172], ["C", 0.1667, 0.1667, 0.1172], ["C", 0.3333, 0.5, 0.1172], ["C", 0.5, 0.8333, 0.1172], ["C", 0.5, 0.3333, 0.1172], ["C", 0.6667, 0.6667, 0.1172], ["C", 0.8333, 0.0, 0.1172], ["C", 0.6667, 0.1667, 0.1172], ["C", 0.8333, 0.5, 0.1172], ["C", 0.0, 0.8333, 0.1172], ["C", 0.0, 0.3333, 0.1172], ["Si", 0.1667, 0.6667, 0.1563], ["Si", 0.3333, 0.0, 0.1563], ["Si", 0.1667, 0.1667, 0.1563], ["Si", 0.3333, 0.5, 0.1563], ["Si", 0.5, 0.8333, 0.1563], ["Si", 0.5, 0.3333, 0.1563], ["Si", 0.6667, 0.6667, 0.1563], ["Si", 0.8333, 0.0, 0.1563], ["Si", 0.6667, 0.1667, 0.1563], ["Si", 0.8333, 0.5, 0.1563], ["Si", 0.0, 0.8333, 0.1563], ["Si", 0.0, 0.3333, 0.1563], ["C", 1.0, 0.5, 0.1692], ["C", 0.1667, 0.8333, 0.1692], ["C", 0.0, 0.0, 0.1692], ["C", 0.1667, 0.3333, 0.1692], ["C", 0.3333, 0.6667, 0.1692], ["C", 0.3333, 0.1667, 0.1692], ["C", 0.5, 0.5, 0.1692], ["C", 0.6667, 0.8333, 0.1692], ["C", 0.5, 1.0, 0.1692], ["C", 0.6667, 0.3333, 0.1692], ["C", 0.8333, 0.6667, 0.1692], ["C", 0.8333, 0.1667, 0.1692], ["Si", 1.0, 0.5, 0.2083], ["Si", 0.1667, 0.8333, 0.2083], ["Si", 0.0, 0.0, 0.2083], ["Si", 0.1667, 0.3333, 0.2083], ["Si", 0.3333, 0.6667, 0.2083], ["Si", 0.3333, 0.1667, 0.2083], ["Si", 0.5, 0.5, 0.2083], ["Si", 0.6667, 0.8333, 0.2083], ["Si", 0.5, 1.0, 0.2083], ["Si", 0.6667, 0.3333, 0.2083], ["Si", 0.8333, 0.6667, 0.2083], ["Si", 0.8333, 0.1667, 0.2083], ["C", 0.1667, 0.6667, 0.2214], ["C", 0.3333, 0.0, 0.2214], ["C", 0.1667, 0.1667, 0.2214], ["C", 0.3333, 0.5, 0.2214], ["C", 0.5, 0.8333, 0.2214], ["C", 0.5, 0.3333, 0.2214], ["C", 0.6667, 0.6667, 0.2214], ["C", 0.8333, 0.0, 0.2214], ["C", 0.6667, 0.1667, 0.2214], ["C", 0.8333, 0.5, 0.2214], ["C", 0.0, 0.8333, 0.2214], ["C", 0.0, 0.3333, 0.2214], ["H", 0.1667, 0.6667, 0.2435], ["H", 0.3333, 0.0, 0.2435], ["H", 0.1667, 0.1667, 0.2435], ["H", 0.3333, 0.5, 0.2435], ["H", 0.5, 0.8333, 0.2435], ["H", 0.5, 0.3333, 0.2435], ["H", 0.6667, 0.6667, 0.2435], ["H", 0.8333, 0.0, 0.2435], ["H", 0.6667, 0.1667, 0.2435], ["H", 0.8333, 0.5, 0.2435], ["H", 0.0, 0.8333, 0.2435], ["H", 0.0, 0.3333, 0.2435], ["O", 0.1279, 0.5476, 0.8116], ["O", 0.1816, 0.8265, 0.9668], ["O", 0.2777, 0.1278, 0.8098], ["O", 0.5265, 0.0503, 0.821], ["Nb", 0.3199, 0.0017, 0.6213], ["Al", 0.52, 0.6821, 0.9474], ["O", 0.8389, 0.6903, 0.9671], ["Nb", 0.2552, 0.7763, 0.7456], ["Nb", 0.2605, 0.2817, 0.8826], ["O", 0.0746, 0.1395, 0.8626], ["O", 0.5251, 0.113, 0.8762], ["Nb", 0.7019, 0.702, 0.6287], ["O", 0.3429, 0.7253, 0.8601], ["O", 0.4863, 0.9039, 0.6665], ["O", 0.4997, 0.3109, 0.9173], ["O", 0.9969, 0.0059, 0.6003], ["O", 0.0484, 0.2588, 0.801], ["O", 0.4484, 0.7545, 0.9202], ["O", 0.3191, 0.4098, 0.786], ["O", 0.669, 0.3425, 0.6001], ["Nb", 0.4255, 0.7244, 0.6802], ["O", 0.3542, 0.1685, 0.9671], ["O", 0.8415, 0.8284, 0.8674], ["O", 0.0609, 0.1945, 0.6471], ["O", 0.7938, 0.3305, 0.6513], ["O", 0.8295, 0.1773, 0.9663], ["O", 0.7987, 0.8795, 0.7463], ["O", 0.9388, 0.768, 0.9133], ["O", 0.11, 0.5092, 0.8734], ["O", 0.3936, 0.289, 0.728], ["O", 0.399, 0.0113, 0.7404], ["Al", 0.0473, 0.1717, 0.9397], ["O", 0.977, 0.5057, 0.6017], ["O", 0.3267, 0.7564, 0.7109], ["Al", 0.6435, 0.1206, 0.8502], ["O", 0.8147, 0.65, 0.6], ["O", 0.9724, 0.4786, 0.9652], ["O", 0.8362, 0.8607, 0.6463], ["O", 0.8916, 0.0065, 0.9162], ["O", 0.7572, 0.0604, 0.6533], ["Nb", 0.912, 0.0678, 0.6295], ["O", 0.6628, 0.6996, 0.923], ["O", 0.7373, 0.5578, 0.6467], ["O", 0.2686, 0.5845, 0.6549], ["O", 0.981, 0.285, 0.9215], ["O", 0.9628, 0.6384, 0.8541], ["O", 0.6746, 0.2069, 0.921], ["O", 0.8176, 0.6077, 0.7807], ["O", 0.3563, 0.6874, 0.9667], ["O", 0.5175, 0.6455, 0.6474], ["O", 0.171, 0.8413, 0.6], ["O", 0.2587, 0.6162, 0.7606], ["Nb", 0.1361, 0.6359, 0.8447], ["O", 0.144, 0.3035, 0.9655], ["O", 0.3216, 0.1589, 0.6008], ["Nb", 0.8368, 0.6348, 0.8817], ["O", 0.1804, 0.1844, 0.9151], ["O", 0.3308, 0.4721, 0.898], ["Nb", 0.3324, 0.53, 0.6231], ["O", 0.3537, 0.5161, 0.7043], ["Nb", 0.6358, 0.1297, 0.6625], ["Nb", 0.8877, 0.0101, 0.8765], ["O", 0.4963, 0.5208, 0.6015], ["Nb", 0.2275, 0.2792, 0.8134], ["O", 0.1951, 0.3704, 0.6013], ["Nb", 0.4938, 0.1788, 0.9414], ["Nb", 0.8392, 0.8146, 0.939], ["O", 0.2835, 0.8668, 0.7832], ["O", 0.0615, 0.6962, 0.7419], ["Nb", 0.3161, 0.8263, 0.9416], ["O", 0.7547, 0.0497, 0.8601], ["O", 0.9416, 0.4214, 0.7646], ["Nb", 0.8448, 0.5338, 0.752], ["O", 0.4038, 0.2589, 0.8684], ["O", 0.6039, 0.1882, 0.6986], ["O", 0.6623, 0.3164, 0.9664], ["O", 0.1867, 0.6871, 0.9159], ["O", 0.9878, 0.0038, 0.9639], ["O", 0.4956, 0.5275, 0.9657], ["O", 0.3663, 0.9948, 0.9223], ["Nb", 0.3339, 0.9835, 0.8137], ["O", 0.6527, 0.5174, 0.8686], ["Nb", 0.5096, 0.1997, 0.7299], ["Nb", 0.3466, 0.4374, 0.7368], ["O", 0.4747, 0.9776, 0.6008], ["Nb", 0.2998, 0.6291, 0.8934], ["Nb", 0.8532, 0.3205, 0.9398], ["O", 0.5117, 0.1486, 0.6409], ["Nb", 0.6124, 0.3142, 0.8813], ["O", 0.7308, 0.3133, 0.8522], ["O", 0.6812, 0.8225, 0.6001], ["O", 0.2737, 0.3868, 0.8443], ["O", 0.6684, 0.8301, 0.9664], ["O", 0.8055, 0.4693, 0.9023], ["O", 0.5239, 0.5967, 0.7503], ["Nb", 0.6887, 0.7238, 0.7285], ["O", 0.7813, 0.6093, 0.7224], ["O", 0.337, 0.667, 0.5998], ["O", 0.6044, 0.7699, 0.6982], ["O", 0.6631, 0.3309, 0.7512], ["Nb", 0.8109, 0.4615, 0.6247], ["O", 0.217, 0.8514, 0.8391], ["O", 0.2379, 0.9541, 0.6532], ["Nb", 0.1028, 0.4253, 0.7772], ["O", 0.8526, 0.1639, 0.6013], ["O", 0.1439, 0.3458, 0.7452], ["O", 0.4888, 0.9945, 0.9664]]}, "definitions": "The barrier for holes is the channel's valence edge less the insulator's, and that for electrons is the insulator's conduction edge less the channel's. By our own rule, the glass's valence edge passes over one filled level for every 20 anions, which in oxides usually puts it 0.2 to 0.7 eV under the highest, and with nitrogen can put it further. Its conduction edge passes over up to as many empty levels that are spread over fewer than ten atoms.", "run_times": ["r²SCAN and HSE06 on the channel's crystal (8 atoms): 8 s on 16 vCPUs (Intel Xeon).", "melt, quench and vibrations of the glass with PET-MAD, 6 runs (102 atoms): 1,402 to 2,180 s each on 4 vCPUs (AMD EPYC).", "r²SCAN relaxation of the glass in the DFT code, 6 runs (102 atoms): 174 to 1,583 s each on 16 vCPUs (AMD EPYC, Intel Xeon).", "levels of the glass in the DFT code, once with HSE06 and twice with dielectric-dependent PBE0, 6 runs (102 atoms): 289 to 652 s each on 16 vCPUs (AMD EPYC, Intel Xeon).", "melt and quench of the insulator on the channel with PET-MAD, 10 runs (275 atoms): 995 to 2,035 s each on 16 vCPUs (AMD EPYC).", "r²SCAN relaxation of the stack in the DFT code, 10 runs (371 atoms): 245 to 726 s each on 16 vCPUs (AMD EPYC, Intel Xeon)."]}